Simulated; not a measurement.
{"formula": "La4Rh3", "space_group": "I-43d", "property": "surface energy and work function", "of": {"face": "(2 1 1)", "terminations": ["half a plane of La, with La at 0.39 Å and Rh at 0.85 Å beneath it as cut", "half a plane of La, with La at 0.66 Å and Rh at 1.44 Å beneath it as cut"]}, "method": {"name": "r²SCAN on a slab", "program": "dft", "known_error": "In our r²SCAN tests, work functions were 0.2 eV too low on average and up to 0.7 (37 faces of 16 crystals), and five elements' mean surface energies within 21% of measurement; compounds' are untested."}, "notes": ["The surface stress is rough: in our test on one face of a metal, it went from 0.8 to 1.9 N/m with the mesh and the thickness.", "The cut leaves half of one plane on each side, and a face that ends in a whole plane can have very different values.", "The cut breaks 20.2 La–Rh (2.84 to 3.42 Å) and 13.1 La–La (3.66 to 3.89 Å) bonds per nm², for the two new faces together.", "The slab's two sides differ, so its energy and stress are their means, and any pair of numbers is in the order of the terminations.", "The slab is bare and stoichiometric. A learned potential (PET-OMat) chose its cut and starting positions, from which r²SCAN relaxed it, with its middle held. A reconstruction may have been missed, and no other thickness was tried."], "values": {"mean_surface_energy_J_per_m2": 0.95, "work_function_eV": [2.52, 2.52], "mean_tensile_surface_stress_averaged_over_directions_N_per_m": 1.3, "outer_atoms_move_out_from_slab_middle_A": [{"La": -0.08}, {"La": -0.28}]}, "structure": {"cell": {"a": 8.989}, "sites": [["La", "16c", 0.0535, 0.0535, 0.0535], ["Rh", "12a", 0.375, 0, 0.25]], "relaxed_in": "r²SCAN", "starting_structure": "a measured one from the Crystallography Open Database", "slab": {"atoms": 84, "thickness_A": 11.0, "surface_cell": {"a": 7.79, "b": 25.43, "gamma": 90.0}}}, "ground_state": {"method": "r²SCAN", "program": "dft", "energy_above_hull_meV_per_atom": 0, "magnetic_order": "none"}, "notes_on_the_results": {"notes": ["Relaxing forms new Rh–Rh bonds of 3.17 Å.", "Another cut of this face gives 0.9 J/m², as the mean of its two sides."]}, "run_times": {"this_property": ["The learned potential PET-OMat, first guess at the structure, which DFT may not use (14 atoms): 8 s on 4 vCPUs (AMD EPYC).", "The learned potential PET-OMat, screening and relaxations of candidate slabs, 3 runs (at most 112 atoms): from 74 s (1 face) to 3.2 min (8 faces) on 16 vCPUs, summing to 6.0 min.", "r²SCAN relaxation in a fixed cell, 5 runs (cell with vacuum): from 2.4 min (28 atoms, 25 k-points, 8 steps) to 13 min (84 atoms, 10 k-points, 7 steps) on 16 vCPUs (AMD EPYC), summing to 27 min.", "r²SCAN single point, 7 runs: from 68 s (14 atoms, 735 k-points) to 4.6 min (28 atoms, 378 k-points) on 16 vCPUs (AMD EPYC), summing to 16 min.", "r²SCAN single point (14 atoms, 539 k-points): 3.2 min on 4 vCPUs (AMD EPYC).", "r²SCAN single point (84 atoms, 21 k-points, cell with vacuum): 5.2 min on 32 vCPUs (AMD EPYC).", "Together these used 16 vCPU-hours.", "These runs were for 5 cuts of its faces together."]}}